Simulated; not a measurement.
{"formula": "TeO2", "space_group": "Fdd2", "property": "point defect", "of": {"defect": "Cl on O's site"}, "method": {"name": "r²SCAN supercell at one k-point, searched from several starting structures in PBEsol, corrected for its size, and set against HSE06's band edges", "program": "VASP 6.6.1, with our DFT code for the band edges and the permittivity, and pydefect 0.10.1 for the correction"}, "notes": ["Charges from +1 to −1 were calculated, in a supercell of 54 atoms whose images lie 10.0 Å apart. There, at one mean-value k-point, away from Γ, VASP relaxed twelve defect structures with PBEsol, and then, with r²SCAN, the best at each charge that the defect held. A relaxation stops, often at its first step in the second functional, once it is predicted to gain under 4 meV more in the first or 8 meV in the second, and that gain is counted. One that runs out of steps may have up to 50 meV left. The size correction (after Kumagai and Oba) uses a static permittivity of 5 to 28 by axis.", "The remaining notes are on the crystal's structure and ground state.", "The gap in r²SCAN is typically 20 to 30% too narrow, by our tests."], "caution": "Some of these results are doubtful; see the notes after them.", "values": {"host_band_gap_eV": 4.4, "stable_charges": [1, 0, -1], "transition_levels": [{"charges": "+1/0", "above_valence_band_eV": 2.84, "below_conduction_band_eV": 1.56}, {"charges": "0/-1", "above_valence_band_eV": 2.99, "below_conduction_band_eV": 1.41}], "formation_energy_with_fermi_level_at_valence_band_top_eV": {"+1": -0.7, "0": 2.14, "-1": 5.13}, "formation_energy_with_fermi_level_in_mid_gap_eV": 1.5, "growth_for_these_energies": {"favours_the_defect": "most", "chemical_potentials_from_elements_at_0_K_eV": {"Cl": -1.26, "O": -1.56}, "in_equilibrium_with": ["elemental Te", "solid Te₆O₁₁Cl₂ from the Materials Project"]}, "unpaired_electrons": {"+1": 0, "0": 1, "-1": 0}, "capture_of_a_carrier": {"charge_before": 0, "captures": "hole", "zero_phonon_line_eV": 2.84, "relaxation_energy_eV": 1.34, "mean_phonon_energy_meV": 38, "huang_rhys_factor": 35.1, "classical_barrier_to_nonradiative_capture_eV": 0.42, "emission_peak_if_radiative_eV": 1.5, "emission_width_at_300_K_eV": 0.67}}, "structure": {"cell": {"a": 8.207, "b": 10.389, "c": 4.496}, "sites": [["Te", "8a", 0, 0, 0], ["O", "16b", 0.1015, 0.1879, 0.9641]], "relaxed_in": "r²SCAN", "starting_structure": "a calculated one from the Alexandria database"}, "ground_state": {"method": "r²SCAN", "program": "our DFT code", "energy_above_hull_meV_per_atom": 15, "magnetic_order": "none"}, "notes_on_the_results": {"notes": ["Aligned by the mean electrostatic potential, HSE06's valence-band top lies 0.55 eV below r²SCAN's, and its conduction-band bottom 0.31 eV above r²SCAN's, whose gap is 3.54 eV with the supercell's settings. These values leave out spin–orbit coupling, which narrows the ground state's gap by 0.04 eV. Unless it is said below, a deep level stays put while those edges move, so its depth changes by that edge's shift.", "At a charge of +1, it has 2 Te at 2.41 to 2.82 Å and 2 O at 2.88 Å, where O had 2 Te at 1.89 to 2.13 Å and 2 O at 2.68 to 2.86 Å, and lies 0.3 Å off the site. At a charge of 0, with one unpaired electron and 65% of the atoms' spin on one Te, it has 4 Te at 2.71 to 3.03 Å and 6 O at 2.93 to 3.25 Å, where O had 3 Te at 1.89 to 3.11 Å and 6 O at 2.68 to 3.08 Å, and lies 0.7 Å off the site. At a charge of −1, it has 3 Te at 2.55 to 3.10 Å and 4 O at 2.93 to 3.00 Å, where O had 3 Te at 1.89 to 3.11 Å and 4 O at 2.68 to 3.08 Å (of which 1 Te is now 3.29 Å away), and lies 0.5 Å off the site, and one O atom has moved 1.3 Å off its site.", "At a charge of 0 the defect can capture a hole from the valence-band top, which frees 2.84 eV. The atoms then move, by 6.3 amu^½ Å in mass-weighted distance, and give 1.34 eV to phonons, so the emission peaks at 1.50 eV. Of that relaxation, 0.35 eV is the correction for the cell's size, mostly for the ions' polarisation beyond it. The motion and its forces are only those within the cell. By the forces that set off that motion, the phonons' mean energy is 38 meV, and so the Huang–Rhys factor is 35. That makes the band 0.53 eV wide at half its height in the cold, and 0.67 eV at 300 K. The two states' parabolas cross 0.42 eV up, which is the classical barrier to capture without light. Any error in HSE06's gap passes into these energies. Stiff modes rule the phonons' mean energy, so the Huang–Rhys factor is a lower bound. The hole is taken from its band's edge, though by this method it first traps itself in this crystal, by 0.46 eV, which would lower the zero-phonon line by as much. In our tests in GaN, this method's emission peaks were 0.15 to 0.9 eV too low.", "Cl₂ and O₂ are taken as no richer than at 1000 K and 1 bar, and all else is at 0 K. With the Fermi level less than 0.70 eV above the valence-band top its energy is below zero, so it would form until it had pushed the Fermi level back.", "The charge 0 is stable by only 0.07 eV, which is within this method's error, so it may not be stable at all. Only the nearest neighbours are listed, so longer bonds may be left out. HSE06 often makes so wide a gap too narrow, by a few tenths of an eV or, in the widest, by over 2 eV, so levels may lie further from one edge or both than is given, and one just inside the true gap may be missed. The edges' error also passes into the formation energies of charged states, and of those with a shallow or localised carrier.", "The remaining notes are on the crystal's structure and ground state.", "The crystal lies 15 meV per atom above another structure of this formula, a measured one (COD 1520934) in space group P2_12_12_1.", "Another structure of this formula, a measured one (COD 1530871) in space group P4_32_12, lies 14 meV per atom below the crystal."], "on_the_method": {"known_error": "Twenty donors' levels were 0.15 eV from measured ones on average, but the seven deeper than 0.1 eV were 0.4 off and the worst 1.4; formation energies were 0.5 eV off for Schottky and Frenkel pairs, nearly all in halides, and a like calculation of neutral oxygen vacancies was 0.8 eV off."}}, "run_times": {"this_property": ["Our DFT code, r²SCAN single point (6 atoms, 5×5×5 k-mesh): 5 s on 4 vCPUs (AMD EPYC).", "Our DFT code, HSE06 single point with band energies (6 atoms, 75 k-points, bands at 3 k-points): 23 s on 16 vCPUs (AMD EPYC).", "Our DFT code, r²SCAN single point with band energies (6 atoms, 7×7×7 k-mesh, bands at 4 k-points): 8 s on 4 vCPUs (AMD EPYC).", "Our DFT code, r²SCAN DFPT Γ-point phonons, permittivity and Born charges with their ground state (6 atoms, 5×5×5 k-mesh, further k-points of its own for the field's response): 11 s on 16 vCPUs (AMD EPYC).", "pydefect, finite-size charge corrections, 13 runs: 2 to 3 s each on 4 vCPUs, summing to 28 s.", "Its runs, timed or not, include those on the perfect crystal, and any on an element, but not those behind its hull of competing phases."]}}